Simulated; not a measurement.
{"formula": "Sr3Mo2N6", "space_group": "Imm2", "property": "dielectric response", "method": {"name": "r²SCAN perturbation theory, at 0 K", "program": "dft", "known_error": "In our tests against measurements, in r²SCAN, electronic permittivities over 5, in transition metals' compounds, were typically 16% too high (12 crystals), and static ones under 20 in those compounds were 13% off (10, mostly measured at room temperature)."}, "notes": ["In our tests on crystals that have gaps under 1.5 eV and no Pb or Bi, the electronic permittivity was up to 40% off.", "The indices and the reflectance, at normal incidence, hold well below the gap and above the vibrations, and the polarisability is by Clausius and Mossotti's relation. A single permittivity is a mean over directions, and the single index and the reflectance follow from the mean electronic permittivity. The principal indices are listed lowest first, and the birefringence is their spread.", "Tensors have x along a and y in the plane of a and b, and a Born tensor is that of the atom at its site's listed position, with a row for each direction of the field. An element's sites are numbered in the structure's order.", "The listed frequencies are harmonic, at Γ and transverse, with each degenerate set given once. Stability away from Γ wasn't calculated.", "The static permittivity is for a cell that keeps its shape, so it leaves out any part from a piezoelectric strain.", "The remaining notes are on the crystal's structure and ground state.", "The gap in r²SCAN is typically 20 to 30% too narrow, by our tests."], "caution": "Some of these results are doubtful; see the notes after them.", "values": {"static_permittivity": 16.3, "electronic_permittivity": 6.39, "ionic_permittivity": 9.93, "refractive_index": 2.53, "principal_refractive_indices": [2.306, 2.42, 2.829], "birefringence": 0.522, "reflectance_below_the_gap": 0.188, "electronic_polarisability_Å3_per_formula_unit": 27.0, "static_permittivity_tensor": [[22.7, 0, 0], [0, 12.1, 0], [0, 0, 14.2]], "electronic_permittivity_tensor": [[8.0, 0, 0], [0, 5.32, 0], [0, 0, 5.86]], "born_charges_e": [{"site": "Sr1", "mean": 2.76, "tensor": [[1.97, 0, 0], [0, 3.8, 0], [0, 0, 2.51]]}, {"site": "Sr2", "mean": 2.38, "tensor": [[2.25, 0, 0], [0, 2.24, -0.15], [0, 0.52, 2.64]]}, {"site": "Mo", "mean": 4.77, "tensor": [[7.73, 0, 0], [0, 2.62, 1.14], [0, 0.92, 3.97]]}, {"site": "N1", "mean": -3.71, "tensor": [[-7.36, 0, 0], [0, -1.67, -0.27], [0, -0.4, -2.08]]}, {"site": "N2", "mean": -2.28, "tensor": [[-1.6, 0, 0], [0, -3.54, -0.37], [0, -0.72, -1.71]]}, {"site": "N3", "mean": -2.54, "tensor": [[-2.01, 0, 0], [0, -1.55, -0.93], [0, -0.26, -4.07]]}], "infrared_active_frequencies_cm-1": [78, 115, 119, 152, 153, 157, 166, 166, 171, 186, 250, 252, 308, 379, 394, 396, 415, 428, 519, 537, 561, 769, 808, 891, 908], "permittivity_that_each_adds": [0.09, 0.14, 0.06, 0.28, 0.46, 0.38, 1.13, 1.12, 0.49, 0.06, 0.07, 0.0, 0.09, 1.67, 0.03, 0.25, 0.1, 0.01, 2.52, 0.12, 0.24, 0.23, 0.3, 0.07, 0.02], "other_optical_frequencies_cm-1": [56, 145, 317, 377, 502], "highest_polar_longitudinal_frequency_cm-1": 921}, "structure": {"cell": {"a": 3.575, "b": 20.623, "c": 4.77}, "sites": [["Sr", "2a", 0, 0, 0], ["Sr", "4d", 0, 0.1836, 0.0738], ["Mo", "4d", 0, 0.3939, 0.0537], ["N", "4d", 0, 0.0765, 0.439], ["N", "4d", 0, 0.3074, 0.9941], ["N", "4d", 0, 0.4054, 0.4257]], "relaxed_in": "r²SCAN", "starting_structure": "a guess, made by putting other elements into another crystal's structure, and relaxing or resizing it with learned potentials"}, "ground_state": {"method": "r²SCAN", "program": "dft", "energy_above_hull_meV_per_atom": 0, "magnetic_order": "none"}, "notes_on_the_results": {"notes": ["The k-mesh may be coarse for the vibrations. It wasn't refined further, since a small error in their forces would change the static permittivity by under 4%.", "Of the 9.93 that the ions add to the mean permittivity, 2.52 comes from the vibration at 519 cm⁻¹ (kinetic energy 94% N), 1.67 from that at 379 cm⁻¹ (86% N and 13% Mo) and 1.13 from that at 166 cm⁻¹ (50% Mo, 31% Sr and 19% N). The lowest vibration that adds 0.1 or more is at 115 cm⁻¹ (99% Sr), and adds 0.14. The polar vibrations' mean frequency, weighted by what each adds and taken over inverse squares, is 227 cm⁻¹. That leaves out those under 115 cm⁻¹, which together add only 0.09.", "The lowest optical vibration's kinetic energy is 43% Sr, 41% Mo and 16% N, and the highest one's 92% N.", "The remaining notes are on the crystal's structure and ground state.", "The crystal's relaxation moved far from the starting structure.", "The crystal's relaxation began in space group C2 with 11 atoms in the primitive cell, and ended within 0.03 Å of the higher symmetry of space group Imm2."]}, "run_times": {"this_property": ["r²SCAN DFPT Γ-point phonons, permittivity and Born charges with their ground state (11 atoms, 80 k-points, further k-points of its own for the field's response): 32 s on 16 vCPUs (AMD EPYC)."]}}